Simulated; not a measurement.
{"formula": "CdAl2S4", "space_group": "I-4", "property": "infrared spectrum", "method": {"name": "r²SCAN, from the harmonic vibrations at Γ and the Born charges", "program": "dft", "known_error": "In our tests of r²SCAN on 200 measured infrared and Raman lines of 41 crystals, half of the frequencies were within 1.6% and nine in ten within 7%, soft ones worst, but no intensity was compared with a measurement."}, "notes": ["By symmetry, the optical modes are 3A, seen in Raman spectra alone; and 5B + 5E, seen in both Raman and infrared spectra.", "Only a few kinds of bond are examined in naming a mode's motion, so it may also stretch others.", "The lines are at their harmonic, transverse frequencies. Stability away from Γ wasn't calculated. Intensities are areas, averaged over directions and for a mole of the formula as it's written. A relative one has the largest as 100, and is null where symmetry forbids the line. Brackets give the direction of the field that is absorbed. Only the main shares of the kinetic energy are given.", "The remaining notes are on the crystal's structure and ground state.", "The gap in r²SCAN is typically 20 to 30% too narrow, by our tests."], "caution": "Some of these results are doubtful; see the notes after them.", "values": {"infrared_active_lines": 10, "strongest_line_cm-1": 423, "its_intensity_km_per_mol": 892, "total_intensity_km_per_mol": 2922, "highest_polar_longitudinal_frequency_cm-1": 501, "lines": [{"frequency_cm-1": 91, "symmetry": "E (⊥ c)", "relative_intensity": 6, "raman_active": true, "kinetic_energy": "S 47%, Cd 42%"}, {"frequency_cm-1": 95, "symmetry": "B (∥ c)", "relative_intensity": 1, "raman_active": true, "kinetic_energy": "Cd 54%, S 25%, Al 21%"}, {"frequency_cm-1": 183, "symmetry": "E (⊥ c)", "relative_intensity": 2, "raman_active": true, "kinetic_energy": "S 60%, Al 34%"}, {"frequency_cm-1": 201, "symmetry": "B (∥ c)", "relative_intensity": 10, "raman_active": true, "kinetic_energy": "S 73%, Al 27%"}, {"frequency_cm-1": 212, "symmetry": "A", "relative_intensity": null, "raman_active": true, "kinetic_energy": "S 100%"}, {"frequency_cm-1": 255, "symmetry": "E (⊥ c)", "relative_intensity": 21, "raman_active": true, "kinetic_energy": "S 72%, Al 15%"}, {"frequency_cm-1": 288, "symmetry": "B (∥ c)", "relative_intensity": 15, "raman_active": true, "kinetic_energy": "S 78%"}, {"frequency_cm-1": 305, "symmetry": "A", "relative_intensity": null, "raman_active": true, "kinetic_energy": "S 100%"}, {"frequency_cm-1": 374, "symmetry": "A", "relative_intensity": null, "raman_active": true, "kinetic_energy": "S 100%", "motion": "stretches Al–S"}, {"frequency_cm-1": 405, "symmetry": "B (∥ c)", "relative_intensity": 42, "raman_active": true, "kinetic_energy": "Al 62%, S 37%", "motion": "stretches Al–S"}, {"frequency_cm-1": 423, "symmetry": "E (⊥ c)", "relative_intensity": 100, "raman_active": true, "kinetic_energy": "Al 60%, S 40%", "motion": "stretches Al–S"}, {"frequency_cm-1": 446, "symmetry": "B (∥ c)", "relative_intensity": 43, "raman_active": true, "kinetic_energy": "Al 57%, S 43%", "motion": "stretches Al–S"}, {"frequency_cm-1": 449, "symmetry": "E (⊥ c)", "relative_intensity": 89, "raman_active": true, "kinetic_energy": "Al 62%, S 38%", "motion": "stretches Al–S"}]}, "structure": {"cell": {"a": 5.597, "c": 10.163}, "sites": [["Cd", "2a", 0, 0, 0], ["Al", "2b", 0, 0, 0.5], ["Al", "2c", 0, 0.5, 0.25], ["S", "8g", 0.2361, 0.2202, 0.6339]], "relaxed_in": "r²SCAN", "starting_structure": "a measured one from the Crystallography Open Database"}, "measured": ["The measured highest Raman-active phonon that isn't an LO mode is 447 cm⁻¹, at room temperature, by Raman scattering, on a single crystal (Sans et al., Journal of Physical Chemistry C, 2014).", "A measured frequency includes anharmonicity, which a harmonic one leaves out, and a mode that the measurement doesn't see can lie higher."], "ground_state": {"method": "r²SCAN", "program": "dft", "energy_above_hull_meV_per_atom": 0, "magnetic_order": "none"}, "notes_on_the_results": {"notes": ["The second strongest line, at 449 cm⁻¹, is 89% as strong as the strongest, so a small error could make them change places.", "The Born charges, as means over directions and each element's atoms, are 2.18 for Cd, 2.57 for Al and −1.83 for S. A line's dipole needn't follow from the mean Born charges, since their principal values run from −2.46 to −1.04 for S."]}, "run_times": {"this_property": ["r²SCAN DFPT Γ-point phonons, permittivity and Born charges with their ground state (7 atoms, 4×4×4 k-mesh, further k-points of its own for the field's response): 22 s on 16 vCPUs (AMD EPYC)."]}}